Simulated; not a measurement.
{"series": "Ge on In in InN", "what_changes": "the dopant's concentration, and with it the shape of its ordered array", "about": "These values are gathered from the members' own records, and the series may have further members that aren't given here. A pair of members is compared in the methods that have both. The methods disagree on it if two put it in opposite orders, each by more than any stated margin, and it's otherwise too close to tell if one is within that margin. Signs are counted likewise. A percentage is null where the mean size is within the margin. Agreement between methods doesn't show that they're right.", "quantities": [{"quantity": "free electrons for each dopant, with holes negative", "methods_and_checks": ["Plane-wave PAW calculations in VASP 6.6.1 (our patched build) of ordered supercells with the undoped lattice, on r²SCAN's structures (with rVV10 in a layered host), with no spin–orbit coupling. Our own script unfolds their bands onto the host's."], "members": [{"member": "1.39% of the In sites (4.5×10²⁰ cm⁻³)", "note": "In r²SCAN a band edge isn't well defined.", "r²SCAN": 1.0, "TASK": 1.0, "LAK": 1.0}, {"member": "2.78% of the In sites (8.9×10²⁰ cm⁻³)", "note": "In r²SCAN a band edge isn't well defined.", "HSE06": 1.0, "r²SCAN": 1.0, "TASK": 1.0, "LAK": 1.0}, {"member": "6.25% of the In sites (2.0×10²¹ cm⁻³)", "note": "In r²SCAN a band edge isn't well defined.", "HSE06": 1.0, "r²SCAN": 1.0, "TASK": 1.0, "LAK": 1.0}], "agreement": {"margin": 0.15, "all methods": {"on_each_member's_sign": {"agree": 3, "disagree": 0}, "on_each_pair's_order": {"agree": 0, "disagree": 0, "too_close_to_tell": 3}}, "TASK against r²SCAN": {"on_each_member's_sign": {"agree": 3, "disagree": 0}, "on_each_pair's_order": {"agree": 0, "disagree": 0, "too_close_to_tell": 3}, "mean_difference": 0.0, "mean_absolute_difference_as_percent_of_the_mean_size": 0.0, "mean_absolute_difference_in_changes_between_members_as_percent_of_their_mean_size": null}, "LAK against r²SCAN": {"on_each_member's_sign": {"agree": 3, "disagree": 0}, "on_each_pair's_order": {"agree": 0, "disagree": 0, "too_close_to_tell": 3}, "mean_difference": 0.0, "mean_absolute_difference_as_percent_of_the_mean_size": 0.0, "mean_absolute_difference_in_changes_between_members_as_percent_of_their_mean_size": null}, "HSE06 against r²SCAN": {"on_each_member's_sign": {"agree": 2, "disagree": 0}, "on_each_pair's_order": {"agree": 0, "disagree": 0, "too_close_to_tell": 1}, "mean_difference": 0.0, "mean_absolute_difference_as_percent_of_the_mean_size": 0.0, "mean_absolute_difference_in_changes_between_members_as_percent_of_their_mean_size": null}}}, {"quantity": "the change in the gap between the host's band edges, at the undoped lattice, in eV", "methods_and_checks": ["Plane-wave PAW calculations in VASP 6.6.1 (our patched build) of ordered supercells with the undoped lattice, on r²SCAN's structures (with rVV10 in a layered host), with no spin–orbit coupling. Our own script unfolds their bands onto the host's. None of these functionals has the carriers' dynamical screening, which narrows a real doped crystal's gap, and only the hybrid has part of their exchange. The gap's narrowing by carriers missed our check: for Si in β-Ga₂O₃ and Zn in GaAs, HSE06 gave only about 12% of that inferred from measurements, and the meta-GGAs about 5%. For 11 isovalent dopants in tetrahedral hosts and In₂O₃, HSE06's change of gap, with the lattice free, always had the measured sign, and a median error of 0.02 eV, or 18% (15 to 34% in the meta-GGAs). It missed our check on the differences between one host's dopants. The array's shape matters. For 147 dopants in two shapes of cell, scaled to one concentration, r²SCAN's change of gap differed by a median of 0.012 eV (28% of it), and for one in ten by over 0.04 eV, or more than its own size. The edges are the host's own, at Γ and at Γ, and each is the mean of any states that the dopant splits, at one k-point of the cell. Its own states, a split-off one or another valley may lie further into the gap."], "members": [{"member": "1.39% of the In sites (4.5×10²⁰ cm⁻³)", "note": "In r²SCAN a band edge isn't well defined.", "TASK": -0.028, "LAK": -0.018}, {"member": "2.78% of the In sites (8.9×10²⁰ cm⁻³)", "note": "In r²SCAN a band edge isn't well defined.", "HSE06": -0.11, "TASK": -0.071, "LAK": -0.054}, {"member": "6.25% of the In sites (2.0×10²¹ cm⁻³)", "note": "In r²SCAN a band edge isn't well defined.", "HSE06": -0.294, "TASK": -0.224, "LAK": -0.181}], "agreement": {"margin": 0.01, "all methods": {"on_each_member's_sign": {"agree": 3, "disagree": 0}, "on_each_pair's_order": {"agree": 3, "disagree": 0}}, "LAK against TASK": {"on_each_member's_sign": {"agree": 3, "disagree": 0}, "on_each_pair's_order": {"agree": 3, "disagree": 0}, "mean_difference": 0.0233, "mean_absolute_difference_as_percent_of_the_mean_size": 21.7, "mean_absolute_difference_in_changes_between_members_as_percent_of_their_mean_size": 16.8}, "HSE06 against TASK": {"on_each_member's_sign": {"agree": 2, "disagree": 0}, "on_each_pair's_order": {"agree": 1, "disagree": 0}, "mean_difference": -0.0545, "mean_absolute_difference_as_percent_of_the_mean_size": 36.9, "mean_absolute_difference_in_changes_between_members_as_percent_of_their_mean_size": 20.3}}}, {"quantity": "the Fermi level's depth into the conduction band, in eV", "methods_and_checks": ["Plane-wave PAW calculations in VASP 6.6.1 (our patched build) of ordered supercells with the undoped lattice, on r²SCAN's structures (with rVV10 in a layered host), with no spin–orbit coupling. Our own script unfolds their bands onto the host's. The rise of the absorption edge, or of the Fermi level over the valence edge, missed our check: for 10 donors in oxides and GaN, HSE06's was always above the measured one, by a median of 0.24 eV, or 82%, and the meta-GGAs' by 0.23 to 0.29 eV. It had the right order in 39 of the 41 pairs of one lab's samples that differ by over 0.05 eV. Between two shapes of cell, for 120 donors and acceptors in r²SCAN, the dopant's effect on the Fermi level differed by a median of 0.006 eV (2% of its depth), and for one in ten by over 0.04 eV (9%). Its effect on the mass differed by under 4% of the mass for nine in ten."], "members": [{"member": "1.39% of the In sites (4.5×10²⁰ cm⁻³)", "note": "In r²SCAN a band edge isn't well defined.", "TASK": 1.177, "LAK": 1.18}, {"member": "2.78% of the In sites (8.9×10²⁰ cm⁻³)", "note": "In r²SCAN a band edge isn't well defined.", "HSE06": 1.593, "TASK": 1.541, "LAK": 1.523}, {"member": "6.25% of the In sites (2.0×10²¹ cm⁻³)", "note": "In r²SCAN a band edge isn't well defined.", "HSE06": 2.166, "TASK": 2.083, "LAK": 2.027}], "agreement": {"margin": 0.03, "all methods": {"on_each_member's_sign": {"agree": 3, "disagree": 0}, "on_each_pair's_order": {"agree": 3, "disagree": 0}}, "LAK against TASK": {"on_each_member's_sign": {"agree": 3, "disagree": 0}, "on_each_pair's_order": {"agree": 3, "disagree": 0}, "mean_difference": -0.0237, "mean_absolute_difference_as_percent_of_the_mean_size": 1.6, "mean_absolute_difference_in_changes_between_members_as_percent_of_their_mean_size": 6.5}, "HSE06 against TASK": {"on_each_member's_sign": {"agree": 2, "disagree": 0}, "on_each_pair's_order": {"agree": 1, "disagree": 0}, "mean_difference": 0.0675, "mean_absolute_difference_as_percent_of_the_mean_size": 3.7, "mean_absolute_difference_in_changes_between_members_as_percent_of_their_mean_size": 5.7}}}, {"quantity": "the electrons' optical mass, in free electron masses", "methods_and_checks": ["Plane-wave PAW calculations in VASP 6.6.1 (our patched build) of ordered supercells with the undoped lattice, on r²SCAN's structures (with rVV10 in a layered host), with no spin–orbit coupling. Our own script unfolds their bands onto the host's. The masses missed our check against measured plasma energies: for 10 pairs of host and dopant, HSE06's median error was 32%, and the meta-GGAs' 19 to 34%. In HSE06, Mo in In₂O₃ got no mass, and counts as a miss. P in Ge was within 1%, Sn in In₂O₃ about 10% too light, C in GaAs 45% too heavy, and Nb in SrTiO₃ 65% too light. Two labs' masses for Al in ZnO themselves differ by a factor of 1.8. Between two shapes of cell, for 120 donors and acceptors in r²SCAN, the dopant's effect on the Fermi level differed by a median of 0.006 eV (2% of its depth), and for one in ten by over 0.04 eV (9%). Its effect on the mass differed by under 4% of the mass for nine in ten."], "members": [{"member": "1.39% of the In sites (4.5×10²⁰ cm⁻³)", "note": "In r²SCAN a band edge isn't well defined.", "r²SCAN": 0.334, "TASK": 0.308, "LAK": 0.325}, {"member": "2.78% of the In sites (8.9×10²⁰ cm⁻³)", "note": "In r²SCAN a band edge isn't well defined.", "HSE06": 0.379, "r²SCAN": 0.426, "TASK": 0.39, "LAK": 0.413}, {"member": "6.25% of the In sites (2.0×10²¹ cm⁻³)", "note": "In r²SCAN a band edge isn't well defined.", "HSE06": 0.515, "r²SCAN": 0.58, "TASK": 0.527, "LAK": 0.561}], "agreement": {"margin": 0.04, "all methods": {"on_each_member's_sign": {"agree": 3, "disagree": 0}, "on_each_pair's_order": {"agree": 3, "disagree": 0}}, "TASK against r²SCAN": {"on_each_member's_sign": {"agree": 3, "disagree": 0}, "on_each_pair's_order": {"agree": 3, "disagree": 0}, "mean_difference": -0.0383, "mean_absolute_difference_as_percent_of_the_mean_size": 8.6, "mean_absolute_difference_in_changes_between_members_as_percent_of_their_mean_size": 11.0}, "LAK against r²SCAN": {"on_each_member's_sign": {"agree": 3, "disagree": 0}, "on_each_pair's_order": {"agree": 3, "disagree": 0}, "mean_difference": -0.0137, "mean_absolute_difference_as_percent_of_the_mean_size": 3.1, "mean_absolute_difference_in_changes_between_members_as_percent_of_their_mean_size": 4.1}, "HSE06 against r²SCAN": {"on_each_member's_sign": {"agree": 2, "disagree": 0}, "on_each_pair's_order": {"agree": 1, "disagree": 0}, "mean_difference": -0.056, "mean_absolute_difference_as_percent_of_the_mean_size": 11.1, "mean_absolute_difference_in_changes_between_members_as_percent_of_their_mean_size": 11.7}}}, {"quantity": "the electrons' optical mass over that of the undoped host's rigid bands with as many, less one, in %", "methods_and_checks": ["Plane-wave PAW calculations in VASP 6.6.1 (our patched build) of ordered supercells with the undoped lattice, on r²SCAN's structures (with rVV10 in a layered host), with no spin–orbit coupling. Our own script unfolds their bands onto the host's. Between two shapes of cell, for 120 donors and acceptors in r²SCAN, the dopant's effect on the Fermi level differed by a median of 0.006 eV (2% of its depth), and for one in ten by over 0.04 eV (9%). Its effect on the mass differed by under 4% of the mass for nine in ten."], "members": [{"member": "1.39% of the In sites (4.5×10²⁰ cm⁻³)", "note": "In r²SCAN a band edge isn't well defined.", "r²SCAN": 0.0, "TASK": 0.0, "LAK": 0.0}, {"member": "2.78% of the In sites (8.9×10²⁰ cm⁻³)", "note": "In r²SCAN a band edge isn't well defined.", "HSE06": -1.0, "r²SCAN": 0.0, "TASK": 0.0, "LAK": 0.0}, {"member": "6.25% of the In sites (2.0×10²¹ cm⁻³)", "note": "In r²SCAN a band edge isn't well defined.", "HSE06": -1.0, "r²SCAN": 1.0, "TASK": 1.0, "LAK": 1.0}], "agreement": {"margin": 8.0, "all methods": {"on_each_member's_sign": {"agree": 0, "disagree": 0, "too_close_to_tell": 3}, "on_each_pair's_order": {"agree": 0, "disagree": 0, "too_close_to_tell": 3}}, "TASK against r²SCAN": {"on_each_member's_sign": {"agree": 0, "disagree": 0, "too_close_to_tell": 3}, "on_each_pair's_order": {"agree": 0, "disagree": 0, "too_close_to_tell": 3}, "mean_difference": 0.0, "mean_absolute_difference_as_percent_of_the_mean_size": null, "mean_absolute_difference_in_changes_between_members_as_percent_of_their_mean_size": null}, "LAK against r²SCAN": {"on_each_member's_sign": {"agree": 0, "disagree": 0, "too_close_to_tell": 3}, "on_each_pair's_order": {"agree": 0, "disagree": 0, "too_close_to_tell": 3}, "mean_difference": 0.0, "mean_absolute_difference_as_percent_of_the_mean_size": null, "mean_absolute_difference_in_changes_between_members_as_percent_of_their_mean_size": null}, "HSE06 against r²SCAN": {"on_each_member's_sign": {"agree": 0, "disagree": 0, "too_close_to_tell": 2}, "on_each_pair's_order": {"agree": 0, "disagree": 0, "too_close_to_tell": 1}, "mean_difference": -1.5, "mean_absolute_difference_as_percent_of_the_mean_size": null, "mean_absolute_difference_in_changes_between_members_as_percent_of_their_mean_size": null}}}, {"quantity": "the rise of the vertical absorption edge with electrons, at the undoped lattice, in eV", "methods_and_checks": ["Plane-wave PAW calculations in VASP 6.6.1 (our patched build) of ordered supercells with the undoped lattice, on r²SCAN's structures (with rVV10 in a layered host), with no spin–orbit coupling. Our own script unfolds their bands onto the host's. None of these functionals has the carriers' dynamical screening, which narrows a real doped crystal's gap, and only the hybrid has part of their exchange. The rise of the absorption edge, or of the Fermi level over the valence edge, missed our check: for 10 donors in oxides and GaN, HSE06's was always above the measured one, by a median of 0.24 eV, or 82%, and the meta-GGAs' by 0.23 to 0.29 eV. It had the right order in 39 of the 41 pairs of one lab's samples that differ by over 0.05 eV."], "members": [{"member": "1.39% of the In sites (4.5×10²⁰ cm⁻³)", "note": "In r²SCAN a band edge isn't well defined.", "r²SCAN": 1.34, "TASK": 1.252, "LAK": 1.258}, {"member": "2.78% of the In sites (8.9×10²⁰ cm⁻³)", "note": "In r²SCAN a band edge isn't well defined.", "HSE06": 1.651, "r²SCAN": 1.696, "TASK": 1.631, "LAK": 1.621}, {"member": "6.25% of the In sites (2.0×10²¹ cm⁻³)", "note": "In r²SCAN a band edge isn't well defined.", "HSE06": 2.156, "r²SCAN": 2.176, "TASK": 2.131, "LAK": 2.105}], "agreement": {"margin": 0.03, "all methods": {"on_each_member's_sign": {"agree": 3, "disagree": 0}, "on_each_pair's_order": {"agree": 3, "disagree": 0}}, "TASK against r²SCAN": {"on_each_member's_sign": {"agree": 3, "disagree": 0}, "on_each_pair's_order": {"agree": 3, "disagree": 0}, "mean_difference": -0.066, "mean_absolute_difference_as_percent_of_the_mean_size": 3.8, "mean_absolute_difference_in_changes_between_members_as_percent_of_their_mean_size": 5.1}, "LAK against r²SCAN": {"on_each_member's_sign": {"agree": 3, "disagree": 0}, "on_each_pair's_order": {"agree": 3, "disagree": 0}, "mean_difference": -0.076, "mean_absolute_difference_as_percent_of_the_mean_size": 4.4, "mean_absolute_difference_in_changes_between_members_as_percent_of_their_mean_size": 1.3}, "HSE06 against r²SCAN": {"on_each_member's_sign": {"agree": 2, "disagree": 0}, "on_each_pair's_order": {"agree": 1, "disagree": 0}, "mean_difference": -0.0325, "mean_absolute_difference_as_percent_of_the_mean_size": 1.7, "mean_absolute_difference_in_changes_between_members_as_percent_of_their_mean_size": 5.2}}}, {"quantity": "the lattice's mean linear strain over the dopants' density, in Å³", "methods_and_checks": ["r²SCAN in VASP 6.6.1 (our patched build): the stress of an ordered supercell, relaxed at the undoped lattice, over the host's stiffness. Against measured lattices, for 17 dopants in Si, Ge, diamond, GaAs, GaSb and two oxides, the median error in the strain over the dopants' density was 0.25 Å³, or 9%, with every sign right, which passed our check. In those oxides, Nb's in SrTiO₃ was 1% too large, and Sn's in In₂O₃ 37% too small. It has no layered host."], "members": [{"member": "1.39% of the In sites (4.5×10²⁰ cm⁻³)", "note": "In r²SCAN a band edge isn't well defined.", "r²SCAN": -2.52}, {"member": "2.78% of the In sites (8.9×10²⁰ cm⁻³)", "note": "In r²SCAN a band edge isn't well defined.", "r²SCAN": -2.52}, {"member": "6.25% of the In sites (2.0×10²¹ cm⁻³)", "note": "In r²SCAN a band edge isn't well defined.", "r²SCAN": -2.38}]}]}